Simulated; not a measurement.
{"formula": "AlPO4", "space_group": "C222_1", "property": "lattice thermal conductivity", "of": {"temperature_K": 300}, "method": {"name": "the phonons' Boltzmann equation with three-phonon, four-phonon and isotope scattering, and wave-like tunnelling between branches, on forces from r²SCAN", "program": "The DFT code, phono3py 4.13 and FourPhonon 1.3, with our own scripts for the force constants", "known_error": "In our tests near 300 K, some in PBEsol, crystals that were too anharmonic for this method or had imaginary modes came out at 0.3 to 4 times the measured value."}, "notes": ["The crystal is taken as perfectly ordered, and any mixing of its elements on one kind of site, as in a solid solution, would usually lower the conductivity, and greatly if their masses differ widely.", "An element's sites are numbered in the order in which the structure lists them.", "Wavevectors q are in the reciprocal axes of the conventional cell.", "The remaining notes are on the crystal's structure and ground state.", "The gap in r²SCAN is typically 20 to 30% too narrow, by our tests."], "caution": "Some of these results are doubtful; see the notes after them.", "values": {"conductivity_W_per_m_K": null}, "structure": {"cell": {"a": 7.096, "b": 7.111, "c": 6.996}, "sites": [["Al", "4a", 0.1974, 0, 0], ["P", "4b", 0, 0.3043, 0.25], ["O", "8c", 0.0541, 0.1828, 0.0784], ["O", "8c", 0.1662, 0.4286, 0.3067]], "relaxed_in": "r²SCAN", "starting_structure": "a calculated one from the Materials Project"}, "ground_state": {"method": "r²SCAN", "program": "dft", "energy_above_hull_meV_per_atom": 8, "magnetic_order": "none"}, "notes_on_the_results": {"notes": ["The conductivity isn't settled, since the calculation gives its phonons a mean width of 11.2% of their frequencies, which is too wide for the method, whose limit is 8%. That width may be the method's error, since the crystal has stiff bonds, with phonons up to 1257 cm⁻¹, and where such bonds swing, as in a molecular ion, this method can overstate four-phonon scattering. Without four-phonon scattering, whose calculated rates are unsure once they are so high, the mean width would be 2.9%. The fitted force constants give no imaginary phonon.", "The solution itself came to 2.05 W/(m K), as a mean over directions. That and the figures below may be far off, and count as no values. In our tests, crystals that were too anharmonic mostly came out at 0.4 to 0.9 times their measured conductivities, but CuI at 4 times. The force constants were fitted to the forces in 118 randomly displaced supercells, with Born charges found by perturbation theory with r²SCAN.", "By direction, the solution came to 2.08 W/(m K) along a, 1.87 along b and 2.20 along c.", "The heat capacity is 1.70 MJ/(m³ K). In displacements as large as classical thermal motion's, the cubic forces are 12% of the harmonic ones. The strongest bonds set that figure, which says little of a loosely held atom. Over all the modes, most of which carry little heat, the phonons' widths are on average 11.2% of their frequencies, and would be 2.9% without four-phonon scattering. Four-phonon collisions make 52% of the scattering of those that carry the heat.", "Half of the heat is carried by phonons below 89 cm⁻¹, and nine tenths below 517, in a spectrum that reaches 1257 and whose widest gap runs from 759 to 1106. Half is carried by free paths of over 1.8 nm, in modes that hold 6.5% of the heat capacity. Half is carried by phonons that are faster than 3.4 km/s, and half by those that live longer than 0.59 ps. These medians follow whichever modes still carry the heat, so more scattering can raise them.", "By frequency, in steps of 100 cm⁻¹ from zero, the shares of the heat are 54, 18, 9, 3, 5, 5 and 5%, with 1% above 700. By branch, counted from the lowest at each wavevector, the first 6 carry 7, 17, 26, 8, 4 and 4%, and the other 30 together 34%.", "These are the 8 modes with the largest shares of the heat on this mesh of 686 wavevectors, each with its number of equivalent wavevectors, its frequency, speed and lifetime, and their joint share: branch 3 at q = (1/7, 0, 0), ×2, 28 cm⁻¹, 4.2 km/s, 27 ps, 4.3%; branch 2 at q = (0, 0, 1/7), ×2, 31 cm⁻¹, 4.3 km/s, 22 ps, 3.9%; branch 3 at q = (0, 1/7, 0), ×2, 29 cm⁻¹, 4.4 km/s, 15 ps, 2.6%; branch 3 at q = (0, 0, 1/7), ×2, 33 cm⁻¹, 4.8 km/s, 9.9 ps, 2.1%; branch 3 at q = (1/7, 1/7, 0), ×4, 47 cm⁻¹, 4.7 km/s, 5.7 ps, 2.0%; branch 1 at q = (1/7, 1/7, 0), ×4, 27 cm⁻¹, 2.7 km/s, 8.4 ps, 1.0%; branch 1 at q = (0, 0, 1/7), ×2, 28 cm⁻¹, 3.9 km/s, 5.4 ps, 0.8%; branch 3 at q = (1/7, 3/7, 3/7), ×8, 78 cm⁻¹, 5.2 km/s, 1.2 ps, 0.7%. The modes nearest Γ also stand for the longer waves that the mesh misses, so their shares, and those of the lowest frequencies, depend on the mesh. The four-phonon rates are sampled at random, so the lifetime and share of a mode that is scattered mostly that way can be far off.", "It would be 159% higher without four-phonon scattering, the same with one isotope of each element, and the same by relaxation times, which treat every collision as resisting the flow. The rise without four-phonon scattering is more than those collisions' share suggests, partly since it rests on modes with little other scattering, which are sampled coarsely. Tunnelling between modes gives 34% of it, or 0.69 W/(m K), which is left out of the shares of the heat above. Our own correction for the longest sound waves, which phono3py's mesh samples poorly, gives 5% of the conductivity. In grains of 100 nm, whose walls scatter every phonon, it is 1.92 W/(m K), or 94% as much. That includes 0.69 W/(m K) of tunnelling, which was calculated again with the walls' scattering added to the modes' widths. Of the heat in those grains, tunnelling aside, half is carried below 102 cm⁻¹ and nine tenths below 525, and the lowest three branches carry 45%. With tunnelling, the conductivity within such a grain is 1.93 W/(m K) along a, 1.78 along b and 2.03 along c. Tunnelling isn't calculated again for the mean values without four-phonon scattering and with one isotope of each element, but is held at 0.69 W/(m K).", "By the fitted force constants, the lowest optical mode at Γ is 43 cm⁻¹, with 98% of its kinetic energy on O (50% on O2 and 47% on O1); and the lowest mode of the waves that double the cell, at q = (1/2, 1/2, 1/2), is 39 cm⁻¹, with 72% of its kinetic energy on O (38% on O2 and 34% on O1), 16% on P and 12% on Al. Under 40 cm⁻¹ the fit can be off by tens of cm⁻¹, and can hide a weak instability. A mode can be low because its atoms are heavy, so these shares needn't show which atom is held most loosely.", "At 300 K its phonons are strongly damped. Heat then also shifts their frequencies, which is left out, and can change the value by a third or more. The widths and the four-phonon share may be too high, and the conductivity too low, since the crystal has stiff bonds, with phonons up to 1257 cm⁻¹, and where such bonds swing, as in a molecular ion, this method can overstate four-phonon scattering.", "A separate calculation of its harmonic spectrum, by frozen waves, found no imaginary mode at its own wavevectors.", "The remaining notes are on the crystal's structure and ground state.", "The crystal lies 8 meV per atom above another structure of this formula, a measured one (COD 9010367) in space group P3_121."]}, "run_times": {"this_property": ["Drawing of randomly displaced supercells: 2 s on 4 vCPUs (AMD EPYC).", "r²SCAN single point, 78 runs: from 7 s (36 atoms, 6 k-points) to 24 s (48 atoms, 2×2×2 k-mesh) on 4 vCPUs (AMD EPYC), summing to 19 min.", "r²SCAN single point, 44 runs (60 atoms): from 5 s (8 k-points) to 10 s (2×2×2 k-mesh) on 16 vCPUs, summing to 5.6 min.", "r²SCAN DFPT permittivity and Born charges with their ground state (12 atoms, 72 k-points, further k-points of its own for the field's response): 10 s on 16 vCPUs (AMD EPYC).", "phono3py and FourPhonon, phonon Boltzmann transport with three-phonon scattering and randomly sampled four-phonon processes, after a fit of force constants to given forces (12 atoms, 686 three-phonon q-points): 3.6 min on 16 vCPUs (AMD EPYC).", "Together these used 3.7 vCPU-hours."]}}